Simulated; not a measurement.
{"formula": "LaInO3", "space_group": "Pnma", "property": "point defect", "of": {"defect": "La on In's site"}, "method": {"name": "HSE06 supercell at one k-point, with the atoms held where r²SCAN left them after a search in PBEsol, and corrected for its size", "program": "VASP 6.6.1, with our DFT code for the band gap and the permittivities, and pydefect 0.10.1 for the correction", "known_error": "This sort of defect wasn't checked systematically, but donors' levels deeper than 0.1 eV were 0.3 eV from measured ones on average, and anion vacancies' 0.5 eV; it binds localised holes less deeply than our study in r²SCAN, by up to 2 eV in the widest gaps."}, "notes": ["Charges from +4 to −2 were calculated, in a supercell of 80 atoms whose images lie 11.5 Å apart. There, at one mean-value k-point, away from Γ, VASP relaxed 20 defect structures with PBEsol, and then, with r²SCAN, the best at each charge that the defect held. A relaxation stops, often at its first step in the second functional, once it is predicted to gain under 4 meV more in the first or 8 meV in the second, and that gain is counted. One that runs out of steps may have up to 50 meV left. The size correction (after Kumagai and Oba) uses a static permittivity of 22 to 28 by axis.", "An electron that might trap itself beside it wasn't sought.", "The remaining notes are on the crystal's structure and ground state.", "The gap in r²SCAN is typically 20 to 30% too narrow, by our tests."], "caution": "Some of these results are doubtful; see the notes after them.", "values": {"stable_charges": null, "transition_levels": null}, "structure": {"cell": {"a": 5.95, "b": 8.251, "c": 5.735}, "sites": [["La", "4c", 0.0533, 0.25, 0.4845], ["In", "4a", 0, 0, 0], ["O", "4c", 0.4552, 0.25, 0.6129], ["O", "8d", 0.1983, 0.5597, 0.696]], "relaxed_in": "r²SCAN", "starting_structure": "a measured one from the Crystallography Open Database"}, "ground_state": {"method": "r²SCAN", "program": "our DFT code", "energy_above_hull_meV_per_atom": 0, "magnetic_order": "none"}, "notes_on_the_results": {"notes": ["VASP then ran HSE06 on three of the defect's structures and on the perfect cell, with the atoms held. Those are the states that were stable in r²SCAN or might become so, and the hybrid hasn't tested any other charge. The valence-band top is the perfect cell's highest level, moved by r²SCAN's step from its k-point to the true top, and the gap of 4.3 eV is HSE06's by our DFT code.", "Its levels in HSE06 aren't settled, since the study in r²SCAN, with self-interaction taken out, traps a hole on it, and the hybrid binds it less than that study does, and by under 0.6 eV if at all, on a structure from that study.", "Counting from the valence-band top, the study from r²SCAN's energies, in the same gap, has (+1/0) at 0.50 eV. That study's energy at a charge of +1 isn't plain r²SCAN's, whose self-interaction tends to spread a carrier. The trapped hole's energy is taken from its orbital, as calculated in the same structure without that carrier.", "These further numbers aren't settled. By HSE06's own states, at +2, +1 and 0, the metastable (+1/0) lies 0.11 eV above the valence-band top, and (+2/0) lies 0.19 eV above the valence-band top.", "The remaining notes are on the crystal's structure and ground state.", "Only estimates put some other structures of this formula higher, so one may still be lower. They rest partly on a stored DFT result in our DFT code's r²SCAN, and partly on structures that a learned potential relaxed, and DFT didn't."]}, "run_times": {"this_property": ["Our DFT code, r²SCAN single point (20 atoms, 36 k-points): 11 s on 4 vCPUs (Intel Xeon 6975P-C).", "Our DFT code, HSE06 single point with band energies (20 atoms, 24 k-points, bands at 2 k-points): 52 s on 16 vCPUs (AMD EPYC).", "Our DFT code, r²SCAN single point with band energies (20 atoms, 64 k-points, bands at 4 k-points): 9 s on 4 vCPUs (AMD EPYC 9R45).", "Our DFT code, r²SCAN DFPT Γ-point phonons, permittivity and Born charges with their ground state (20 atoms, 36 k-points, further k-points of its own for the field's response): 1.9 min on 4 vCPUs (AMD EPYC 9R45).", "pydefect, finite-size charge corrections, 26 runs: 2 to 4 s each on 4 vCPUs (AMD EPYC), summing to 64 s.", "Its runs, timed or not, include those on the perfect crystal, and the semilocal search for the defect's structures."]}}